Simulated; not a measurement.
{"formula": "RbBiCuCl6", "space_group": "C2", "property": "relaxed structure and formation energy", "method": {"name": "r²SCAN+U+rVV10 (U = 3 eV on Cu)", "program": "dft", "known_error": "On oxides, oxysalts and halides of mono- and divalent Cu in our tests, each left out of the fit of its elements' energies, it missed measured formation enthalpies by 0.02 eV per atom on average. Its competing phases and elements may have used any of our builds. Put on one zero, their energies agreed within 0.13 meV per atom in nine of ten, but about one magnetic run in fifty ended in another state."}, "notes": ["A learned potential took the relaxation's first steps, and DFT finished it. No distortion of lower symmetry was looked for, except any that an order of spins or orbitals brings, so the crystal may be unstable against one.", "The values with spin–orbit coupling rest on a further run, with no atom moved and the spins started along c. All the others leave it out. In our tests on four compounds of Pb, formation energies lay 0.12 eV per atom below measured enthalpies on average without the coupling, and 0.03 below with it.", "The hull is built from a list of measured and predicted phases of these elements, in the same method. Most of those were relaxed by a learned potential and then loosely by DFT, which in a few left the potential's cell as it was.", "The energies of the metals with a U, and of O₂, F₂ and Cl₂, each have a shift that is fitted to measured formation enthalpies.", "A label such as Cl1 counts that element's sites, in the structure's order.", "The formation energy is relative to bcc Rb, rhombohedral Bi, Cu's fitted energy and Cl₂'s fitted energy.", "Our list of phases has no other structure of this formula, so none was compared.", "In our tests on five chlorides and bromides, the gap in r²SCAN with a U was up to 1.5 eV too narrow.", "r²SCAN+U+rVV10 can choose the wrong magnetic order, or give one to a crystal that really has none.", "Where Cu is beyond divalent, the gap and the moments can be false: r²SCAN with a U gave both to LaCuO₃, whose films are paramagnetic metals (Wang et al., arXiv:2504.07369, 2025)."], "caution": "Some of these results are doubtful; see the notes after them.", "values": {"formation_energy_eV_per_atom": -1.245, "energy_above_hull_meV_per_atom": 53, "band_gap_eV": 1.3, "gap_is_direct": false, "least_direct_gap_eV": 1.38, "density_g_per_cm3": 3.44, "volume_Å3_per_atom": 30.59, "magnetic_order": "ferromagnetic", "kind_of_order_is_decided_in_this_method": false, "net_moment_μB_per_formula_unit": 1.0, "formation_energy_with_spin_orbit_eV_per_atom": -1.196, "band_gap_with_spin_orbit_eV": 1.27, "dimensions_of_bonding": 3, "is_polar": true, "nearest_neighbours_Å": {"Cu–Cl": 2.29, "Bi–Cl": 2.62, "Rb–Cl": 3.22}, "neighbours": {"Rb": "6 Cl (2 at 3.22, 2 at 3.23 and 2 at 3.27 Å) [RbCl₆ octahedron, angles 81 to 108°]", "Bi": "6 Cl (2 at 2.62, 2 at 2.74 and 2 at 2.80 Å) [BiCl₆ octahedron, angles 72 to 107°]", "Cu": "6 Cl (2 at 2.29, 2 at 2.32 and 2 at 2.87 Å) [CuCl₆ octahedron, uneven bonds, angles 85 to 99°]", "Cl1": "1 Cu at 2.29 Å, 1 Bi at 2.80 Å (Cu–Cl–Bi 98°) and 1 Rb at 3.22 Å", "Cl2": "1 Cu at 2.32 Å, 1 Bi at 2.74 Å (Cu–Cl–Bi 101°) and 1 Rb at 3.23 Å", "Cl3": "1 Bi at 2.62 Å, 1 Cu at 2.87 Å (Bi–Cl–Cu 90°) and 1 Rb at 3.27 Å"}, "shortest_distances_of_other_pairs_Å": {"Bi–Cu": 3.87}, "lowest_mixture_of_other_formulas": [{"formula": "RbBi2Cl7", "space_group": "P-1", "share_of_atoms": 0.37, "formation_energy_eV_per_atom": -1.407, "structure_is_by_analogy": true}, {"formula": "CuCl2", "space_group": "C2/m", "share_of_atoms": 0.333, "formation_energy_eV_per_atom": -0.754, "structure_is_from": "the Materials Project"}, {"formula": "Rb2BiCl5", "space_group": "Pnma", "share_of_atoms": 0.296, "formation_energy_eV_per_atom": -1.773, "structure_is_from": "Alexandria"}], "energy_above_that_mixture_meV_per_atom": 53}, "structure": {"cell": {"a": 6.992, "b": 11.233, "c": 7.036, "beta": 94.94}, "sites": [["Rb", "2a", 0, 0, 0], ["Bi", "2b", 0, 0.6572, 0.5], ["Cu", "2b", 0, 0.3125, 0.5], ["Cl", "4c", 0.1268, 0.4551, 0.7075], ["Cl", "4c", 0.1688, 0.1685, 0.6816], ["Cl", "4c", 0.1937, 0.7962, 0.7464]], "relaxed_in": "r²SCAN+U+rVV10 (U = 3 eV on Cu)", "before_relaxation": {"source": "a calculated one from the Alexandria database", "space_group": "C2", "cell": {"a": 7.261, "b": 11.402, "c": 7.264, "beta": 96.25}, "sites": [["Rb", "2a", 0, 0, 0], ["Bi", "2b", 0, 0.6548, 0.5], ["Cu", "2b", 0, 0.3098, 0.5], ["Cl", "4c", 0.116, 0.4506, 0.7072], ["Cl", "4c", 0.1742, 0.1676, 0.6687], ["Cl", "4c", 0.1793, 0.7909, 0.749]]}}, "notes_on_the_results": {"notes": ["Another state ties with parallel spins, which are shown by convention.", "The lowest orders that were compared lie within 1 meV per magnetic atom of each other, so in this method the crystal would order only below about 10 K, if at all, unless other pairs of spins couple more strongly.", "Through its 6 Cl, Bi shares edges with 3 Cu. Through its 6 Cl, Cu shares edges with 3 Bi. That count leaves out Rb.", "The magnetic order is undecided, since the lowest states are too close to rank with confidence.", "The gap depends on the order: in r²SCAN+U+rVV10 and on the same k-points, another state, with opposed spins and no net moment, has a gap that is 0.10 eV wider.", "Occupations of the d shells' natural orbitals, out of 1 for each spin, with U = 3 eV on Cu: Cu, majority 1.00 × 3, 0.99 × 2 and minority 1.00 × 3, 0.99, 0.43.", "The electrons with a U may settle in several states, and this is the lowest that a search found in this cell.", "The band gap is indirect, from the zone-boundary point k = (0, 1, 0) to the zone-boundary point k = (0, 1, 0.5). Both edges of the gap belong to the minority spin. The least direct gap within one spin lies at the zone-boundary point k = (0, 1, 0). Here k is in the reciprocal axes of the conventional cell."]}, "run_times": {"relaxation_and_ground_state": ["The learned potential PET-MAD, first guess at the structure, which DFT may not use (9 atoms): 7 s on 4 vCPUs (AMD EPYC).", "r²SCAN+U+rVV10 single point, 11 runs: from 15 s (9 atoms, 32 k-points, light settings) to 55 s (18 atoms, 16 k-points, spin-polarised, light settings) on 4 vCPUs (Intel Xeon), summing to 5.8 min.", "r²SCAN+U+rVV10 single point, 6 runs (spin-polarised): from 15 s (18 atoms, 24 k-points, light settings) to 29 s (9 atoms, 144 k-points) on 16 vCPUs (Intel Xeon), summing to 2.1 min.", "r²SCAN+U+rVV10 search for the lowest filling of the orbitals, 2 runs (9 atoms, spin-polarised, light settings): 21 s (8 k-points) and 30 s (12 k-points) on 4 vCPUs (Intel Xeon).", "r²SCAN+U+rVV10 relaxation (9 atoms, 32 k-points, spin-polarised, 8 steps): 24 s on 16 vCPUs (Intel Xeon).", "r²SCAN+U+rVV10 single point with band energies, 2 runs (9 atoms, 160 k-points, spin-polarised): 22 s (bands at 19 k-points) and 30 s (bands at 83 k-points) on 16 vCPUs (Intel Xeon).", "r²SCAN+U+rVV10 single point with band energies (9 atoms, 3×3×3 k-mesh, bands at 15 k-points, spin-polarised): 39 s on 4 vCPUs (Intel Xeon).", "r²SCAN+U+rVV10+SOC single point with band energies (9 atoms, 3×3×3 k-mesh, bands at 15 k-points): 23 s on 16 vCPUs (Intel Xeon).", "Together these used 90 vCPU-minutes."]}}